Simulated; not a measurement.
{"step": "cyclo[C(C(C)(CH2))CHCHC(CO)CHCH]* → cyclo[C(CC)CHCHC(CO)CHCH]* + CH2*", "face": "Ru(10-11)", "about": "Part of a network of reactions for the thermal atomic layer deposition of Ru on itself. The slab was cut from the crystal at rev-vdW-DF2's lattice (a = 2.711, c = 4.276 Å), and is 6.5 Å thick, with its lowest 50% of atoms held. In rev-vdW-DF2 its surface energy is 10% above that of the lowest face that was tried, (0001). In rev-vdW-DF2's tests of this slab with Cl, CO and an adatom, a finer k-mesh than the energies' moved an energy of adsorption by up to 0.02 eV (1.0%), a wider cell (where the site was the same) by 0.008 eV (0.4%), and more held layers by 0.09 eV (4.8%), where the percentages are of those energies' mean size.", "method": "Plane-wave PAW DFT in our DFT code. rev-vdW-DF2 made the structures and vibrations, from starts that learned potentials proposed, and r²SCAN+rVV10, optB88-vdW and RPBE are single points on those structures. optB88-vdW is close kin to rev-vdW-DF2, so their agreement shows little, and RPBE has no dispersion, so it binds large fragments too weakly. A star marks what is adsorbed. Each fragment is alone in its cell on a clean face, where a film that grows is crowded and rough. Energies are electronic, with no zero-point energy unless they say so. The slab is Ru96, with its lowest 48 atoms held, in a cell of 1.59 nm² by 22.5 Å, with a dipole correction. Its k-mesh is 2×2 shifted for structures and 2×2 shifted for energies, which are extrapolated from a Gaussian smearing of 0.2 eV. Each energy had a search for lower electronic states. rev-vdW-DF2's also tested for a magnet, and the other methods have spin only where it found one. Wavenumbers are with the slab held still, so by the reduced mass the stretch of a bond to one of its atoms is too low, by up to about half where that atom is much the lighter. Reactants and products are each at their lowest found, and apart, from runs that aren't among those timed here. Atoms count as bonded within 1.22 times the sum of their covalent radii plus 0.1 Å, and hollows of different stacking aren't told apart.", "search": "The learned potential PET-MAD began 18 scans and 40 guesses with the bonds half made, and refined the lowest, which it also tried at 24 other places. Another learned potential climbed from 32 copies of the lowest tops. DFT tried 2 of the lowest paths, and a lower one may exist. Moves between sites and conformers are taken to be faster than the step. One calculator jumped between all these structures, which is the likely cause of any warning on its trajectory's energy.", "known_errors": ["Against 15 barriers of small molecules on Ru, Rh, Ir and NiAl, derived from measurements (three are those of functionals that match molecular beams, one of them RPBE), the mean absolute error was 0.41 eV (46% of the mean size) in rev-vdW-DF2, 0.50 (55%) in r²SCAN+rVV10, 0.35 (39%) in optB88-vdW and 0.16 (18%) in RPBE. On average rev-vdW-DF2 put the 7 from the gas 0.56 eV (77%) too low, the 5 splittings on the surface 0.29 eV (31%) too low and the 3 recombinations 0.28 eV (22%) too high. In rev-vdW-DF2, 29 differences between them of over 0.2 eV (0.87 on average) were 58% off, and 86% had the right sign. So rev-vdW-DF2 missed our pass mark (0.2 eV and 25%, with differences under 50% off and 85% right in sign). RPBE met it. Trends between faces are barely tested. No measured case had a halogen, a precursor or a large ligand, or was on Mo or a silicide.", "A random 162 steps were searched again on PET-MAD alone, about three times as hard and from another seed. In rev-vdW-DF2 its top was over 0.1 eV lower (about 14% of a typical barrier) in 24, and that much higher in 11. Only 10 of the lower ones were converged saddles that lead to the products, and those were at most 0.5 eV lower.", "As a test of the program alone, VASP made r²SCAN+rVV10 single points on the same structures for 1099 steps of smaller fragments without spin. Its barriers differed from our DFT code's by a mean 0.004 eV (0.6% of their mean size), and by at most 0.03."], "outcome": "The top is a saddle that was converged on DFT's forces, with a negative curvature along its mode. DFT relaxations from its two sides gave the structures before and after it. Those could stop at 0.05 eV/Å, so either may be a shelf and no true minimum.", "top_above_the_reactants_eV": {"rev-vdW-DF2": 0.99, "r²SCAN+rVV10": 1.03, "optB88-vdW": 1.06, "RPBE": 1.03, "range": "0.07 eV, 7% of their mean size (0.07 eV without RPBE)"}, "reaction_energy_eV": {"rev-vdW-DF2": 0.12, "r²SCAN+rVV10": 0.05, "optB88-vdW": 0.2, "RPBE": 0.11, "range": "0.15 eV, 125% of their mean size (0.15 eV without RPBE)", "signs": "agree"}, "rates": {"about": "By transition-state theory, at kT/h over the highest in free energy of the top and the two sides, with no tunnelling, diffusion or count of equivalent paths. Where two fragments meet, a constant is per site, and is to be multiplied by both coverages. The adsorbate's atoms vibrate harmonically on a rigid slab, with imaginary modes and those under 50 cm⁻¹ raised to that, which understates the entropy of what is loosely bound.", "°C": [200, 300, 400], "forward": {"rev-vdW-DF2_zero_point_change_to_the_top_eV": -0.13, "rev-vdW-DF2_prefactor_over_the_top_at_300_°C_per_s": "1.2e+13", "log10_rate_constant_per_s": {"rev-vdW-DF2": [3.8, 5.5, 6.7], "r²SCAN+rVV10": [3.4, 5.2, 6.4], "optB88-vdW": [3.1, 4.9, 6.2], "RPBE": [3.4, 5.1, 6.4], "range": [0.7, 0.6, 0.5], "range_without_RPBE": [0.7, 0.6, 0.5]}}, "backward": {"rev-vdW-DF2_zero_point_change_to_the_top_eV": 0.01, "rev-vdW-DF2_prefactor_over_the_top_at_300_°C_per_s": "9.8e+12", "log10_rate_constant_per_s": {"rev-vdW-DF2": [3.6, 5.3, 6.4], "r²SCAN+rVV10": [2.4, 4.3, 5.6], "optB88-vdW": [3.7, 5.3, 6.5], "RPBE": [3.0, 4.7, 6.0], "range": [1.3, 1.0, 0.9], "range_without_RPBE": [1.3, 1.0, 0.9]}}}, "in_rev-vdW-DF2": {"apart": {"cyclo[C(C(C)(CH2))CHCHC(CO)CHCH]*": "C to 4 Ru; C to 2 Ru (×2); C to 1 Ru (×7); O to 2 Ru", "CH2*": "C to 3 Ru; H to 1 Ru", "cyclo[C(CC)CHCHC(CO)CHCH]*": "C to 4 Ru; C to 2 Ru (×2); C to 1 Ru (×6); O to 2 Ru"}, "along_the_path": {"before": {"eV_against_the_top_on_the_structures_mesh": -1.0, "parting_C2–C3_Å": 1.45, "bonded": "C to 4 Ru; C to 2 Ru (×2); C to 1 Ru (×7); O to 2 Ru"}, "top": {"eV_against_the_top_on_the_structures_mesh": 0.0, "parting_C2–C3_Å": 2.04, "bonded": "C to 4 Ru; C to 2 Ru (×2); C to 3 Ru; C to 1 Ru (×6); O to 2 Ru"}, "after": {"eV_against_the_top_on_the_structures_mesh": -0.55, "parting_C2–C3_Å": 2.75, "bonded": "C to 4 Ru; C to 2 Ru (×2); C to 3 Ru; H to 1 Ru; C to 1 Ru (×6); O to 2 Ru"}}, "at_the_top": {"bonds_to_the_slab_Å": {"C1–Ru(s)": [2.04, 2.08, 2.27, 2.38], "C2–Ru(s)": [2.13, 2.23], "C3–Ru(s)": [2.08, 2.32, 2.38], "C6–Ru(s)": [2.13], "C7–Ru(s)": [2.2], "C9–Ru(s)": [2.32], "C11–Ru(s)": [2.25], "C12–Ru(s)": [2.03, 2.19], "O13–Ru(s)": [2.14, 2.15], "C14–Ru(s)": [2.15], "C16–Ru(s)": [2.26]}, "own_bonds_Å": {"C1–C2": 1.42, "C2–C6": 1.47, "C6–C7": 1.46, "C7–C9": 1.45, "C9–C11": 1.44, "C11–C12": 1.47, "C12–O13": 1.36, "C11–C14": 1.47, "C6–C16": 1.47, "C14–C16": 1.43}, "bader_charge_e": -1.92, "bader_charges_e": {"C1": -0.48, "C2": -0.2, "C3": -0.4, "C6": -0.05, "C7": -0.1, "C9": -0.1, "C11": -0.05, "C12": 0.29, "O13": -1.01, "C14": -0.1, "C16": -0.09}, "work_function_eV": {"clean": 5.2, "with_it": 4.61}, "d_band_centre_of_the_bonded_atoms_when_clean_eV": -1.37, "largest_move_of_a_slab_atom_Å": 0.19, "wavenumbers_cm-1": "430i 163 182 218 224 295 313 321 353 369 378 425 429 447 468 484 499 510 542 576 580 605 629 724 749 759 780 803 818 837 840 935 999 1020 1078 1084 1204 1211 1246 1277 1282 1315 1357 1375 1405 2780 2943 3056 3066 3067 3076", "structure_Å": "C1 0.00 0.00 0.96; C2 0.97 0.83 1.56; C3 2.76 -0.15 1.53; H4 3.36 0.44 2.24; H5 2.35 -1.05 2.06; C6 0.72 2.20 2.04; C7 -0.70 2.54 2.16; H8 -1.39 1.79 2.54; C9 -1.13 3.93 2.08; H10 -2.15 4.18 2.36; C11 -0.13 4.95 1.94; C12 -0.46 6.21 1.27; O13 -1.59 6.93 1.52; C14 1.28 4.62 2.16; H15 1.92 5.41 2.58; C16 1.72 3.26 2.14; H17 2.71 3.01 2.52; Ru(s) 0.17 -1.65 -0.23; Ru(s) 1.97 0.47 -0.29; Ru(s) -0.14 2.09 0.08; Ru(s) -1.87 -0.01 0.06; Ru(s) 2.79 -2.01 0.05; Ru(s) 4.52 0.08 0.04; Ru(s) -0.91 4.59 -0.13; Ru(s) 0.78 6.77 -0.24; Ru(s) -1.24 8.47 0.07; Ru(s) -3.03 6.29 0.08; Ru(s) 1.79 4.24 0.10"}}, "notes": ["Whatever has over nine atoms other than H is in a wider cell than the rest. Each energy is taken against its own cell's clean slab."], "run_times": ["a search for a fragment's poses with the learned potential PET-MAD (113 atoms): 1,102 s on 16 vCPUs (Intel Xeon).", "a search for a step's saddles with the learned potential PET-MAD (113 atoms): 1,517 s on 16 vCPUs (AMD EPYC).", "rev-vdW-DF2 search for a saddle and its ends in our DFT code, with the learned potential PET-MAD choosing the steps (113 atoms): 2,594 s on 16 vCPUs (Intel Xeon).", "rev-vdW-DF2 relaxation of a slab in our DFT code (96 atoms): 107 s on 16 vCPUs (Intel Xeon).", "rev-vdW-DF2 single point on a slab in our DFT code, with a search for lower electronic states, 3 runs (96 to 113 atoms): 80 to 923 s each on 16 vCPUs (Intel Xeon).", "r²SCAN+rVV10 single point on a slab in our DFT code, with a search for lower electronic states, 2 runs (96 to 113 atoms): 336 to 357 s each on 16 vCPUs (AMD EPYC, Intel Xeon).", "optB88-vdW single point on a slab in our DFT code, with a search for lower electronic states, 2 runs (96 to 113 atoms): 49 to 106 s each on 16 vCPUs (AMD EPYC, Intel Xeon).", "RPBE single point on a slab in our DFT code, with a search for lower electronic states, 2 runs (96 to 113 atoms): 49 to 75 s each on 16 vCPUs (AMD EPYC, Intel Xeon).", "searches for saddles and their ends with a learned potential, and not DFT (113 atoms): 18 s on one shared H100.", "rev-vdW-DF2 force constants of an adsorbate by finite differences in our DFT code, 3 runs (113 atoms): 1,222 to 3,038 s each on 16 vCPUs (AMD EPYC, Intel Xeon)."]}